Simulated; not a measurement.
{"formula": "BaPd5Si3", "space_group": "Cmcm", "property": "electric field gradients and quadrupole couplings", "method": {"name": "r²SCAN", "program": "our DFT code", "known_error": "In our tests on 74 crystals, 83 quadrupole couplings of various elements lay typically 10% from the measured ones, and within 25% four times in five, though small ones can be far off."}, "notes": ["The gradients are for atoms at rest. Vzz is the tensor's principal value of largest size. A coupling is the size of eQVzz/h, for the isotope's tabulated quadrupole moment Q (Stone, IAEA, INDC(NDS)-0833, 2021). A site's number counts its element's sites in the structure's order."], "caution": "Some of these results are doubtful; see the notes after them.", "values": {"sites": {"Ba": {"Vzz_1e21_V_per_m2": 5.93, "asymmetry": 0.46, "Vzz_axis": "along a", "isotope": "137Ba", "quadrupole_coupling_size_MHz": 33.9, "highest_NQR_line_MHz": 17.5}, "Pd1": {"Vzz_1e21_V_per_m2": -6.97, "asymmetry": 0.65, "isotope": "105Pd", "quadrupole_coupling_size_MHz": 111, "highest_NQR_line_MHz": 31.2}, "Pd2": {"Vzz_1e21_V_per_m2": -3.98, "asymmetry": 0.32, "isotope": "105Pd", "quadrupole_coupling_size_MHz": 63.5, "highest_NQR_line_MHz": 18.7}, "Pd3": {"Vzz_1e21_V_per_m2": -6.74, "asymmetry": 0.5, "isotope": "105Pd", "quadrupole_coupling_size_MHz": 108, "highest_NQR_line_MHz": 30.9}, "Si1": {"Vzz_1e21_V_per_m2": -1.91, "asymmetry": 0.57}, "Si2": {"Vzz_1e21_V_per_m2": -2.23, "asymmetry": 0.12}}}, "structure": {"cell": {"a": 3.93, "b": 12.706, "c": 12.847}, "sites": [["Ba", "4c", 0, 0.1591, 0.25], ["Pd", "4a", 0, 0, 0], ["Pd", "8f", 0, 0.2024, 0.5681], ["Pd", "8f", 0, 0.4463, 0.1449], ["Si", "4c", 0, 0.8894, 0.25], ["Si", "8f", 0, 0.3838, 0.5313]], "relaxed_in": "r²SCAN", "starting_structure": "a calculated one from the Alexandria database"}, "ground_state": {"method": "r²SCAN", "program": "our DFT code", "energy_above_hull_meV_per_atom": 0, "magnetic_order": "none"}, "notes_on_the_results": {"notes": ["The gradient at Pd1, Pd2 and Pd3 is what is left of large parts that cancel. In our repeats of gradients over 0.3 × 10²¹ V/m² that passed our other checks, our DFT code's and VASP's sizes differed by over a quarter at 3 of 36 sites of Pd and 12 of 55 of Pt.", "At Pd1, Pd2, Pd3, Si1 and Si2, a coarser mesh of k-points may change the gradient by up to a quarter, or by 0.04 × 10²¹ V/m² where it is small."]}, "run_times": {"this_property": ["Our DFT code, r²SCAN single point with electric field gradients, 2 runs (18 atoms): 17 s (324 k-points) and 26 s (640 k-points) on 16 vCPUs (AMD EPYC)."]}}